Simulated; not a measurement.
{"formula": "Lu2FeGa8", "space_group": "P4/mmm", "property": "altermagnetism and spin splitting", "method": {"name": "r²SCAN", "program": "dft", "known_error": "Its classing of a given order agreed with a second analysis for all 137 antiferromagnets in our tests, so it is as sure as the calculated order and structure."}, "notes": ["In the calculated order, spins are opposed in all of the Fe–Fe pairs at 4.16 Å and in none at 5.88 Å. The real crystal's pattern can be another.", "The remaining notes are on the crystal's structure and ground state.", "r²SCAN puts the magnetic metals Cr, Fe and Co too low in energy beside many of their compounds, so one that has been made can seem unstable, most of all where that element is among its competing phases.", "r²SCAN can give a metal moments that are too large, or that the real one lacks, and can choose the wrong order."], "structure": {"cell": {"a": 4.161, "c": 10.928}, "sites": [["Lu", "2g", 0, 0, 0.3088], ["Fe", "1a", 0, 0, 0], ["Ga", "2e", 0, 0.5, 0.5], ["Ga", "2h", 0.5, 0.5, 0.307], ["Ga", "4i", 0, 0.5, 0.1196]], "relaxed_in": "r²SCAN", "starting_structure": "a calculated one from the Materials Project"}, "values": {"is_altermagnet": false, "largest_spin_moment_within_a_sphere_μB": 1.95}, "ground_state": {"method": "r²SCAN", "program": "dft", "energy_above_hull_meV_per_atom": 4, "magnetic_order": "antiferromagnetic"}, "notes_on_the_results": {"notes": ["It isn't an altermagnet, since a translation takes one spin's atoms to the other's, which makes the two spins' bands the same at every k-point. None of the orders that were searched is one."]}}